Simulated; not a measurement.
{"formula": "Ti2Mo4Sn3C3", "space_group": "C2/c", "property": "Mössbauer parameters", "of": {"nucleus": "119Sn"}, "method": {"name": "r²SCAN", "program": "dft", "known_error": "In our tests its isomer shifts missed 27 measured ones by 0.12 mm/s on average, and its splittings were typically a quarter off, and too large for tin(II)."}, "notes": ["The parameters are for atoms at rest. Velocities are for the γ ray of 23.87 keV. The splitting has the sign of eQVzz, for the excited level's tabulated quadrupole moment Q of −132 mb (Stone, IAEA, INDC(NDS)-0833, 2021). A site's number counts its element's sites in the structure's order.", "The isomer shift is against CaSnO₃ or SnO₂, from the density at the nucleus by a straight line that is fitted to the measured shifts of 27 sites. How well it ranks similar crystals hasn't been tested.", "Spin–orbit coupling is left out, which can move the gradients at and beside Sn. In our tests it moved some heavy elements' by next to nothing, and Bi's in Bi₂Se₃ by over half.", "The remaining notes are on the crystal's structure and ground state.", "r²SCAN puts grey tin, the reference for Sn, about 0.1 eV per atom too far below white tin, the metal (against the real difference in Mehl et al., arXiv:2010.07168). So a metal's formation energy can be about 0.1 eV too high for each Sn atom, as our fit to measured intermetallics also finds, with a wide scatter. That changes its energy above the hull only where elemental Sn is a competing phase."], "structure": {"cell": {"a": 9.549, "b": 5.531, "c": 13.791, "beta": 103.32}, "sites": [["Ti", "8f", 0.0571, 0.0842, 0.9156], ["Mo", "8f", 0.1098, 0.4183, 0.0783], ["Mo", "8f", 0.2234, 0.4152, 0.4217], ["Sn", "4e", 0, 0.5716, 0.25], ["Sn", "8f", 0.1724, 0.0892, 0.249], ["C", "4c", 0.25, 0.25, 0], ["C", "8f", 0.0806, 0.2436, 0.4998]], "relaxed_in": "r²SCAN", "starting_structure": "a calculated one from the Open Quantum Materials Database"}, "values": {"sites": {"Sn1": {"isomer_shift_mm_per_s": 1.95, "quadrupole_splitting_mm_per_s": 2.17, "Vzz_1e21_V_per_m2": -26.2, "asymmetry": 0.05, "Vzz_axis": "at 38° to its shortest bond (to Mo)"}, "Sn2": {"isomer_shift_mm_per_s": 1.94, "quadrupole_splitting_mm_per_s": 2.14, "Vzz_1e21_V_per_m2": -25.8, "asymmetry": 0.07, "Vzz_axis": "at 38° to its shortest bond (to Mo)"}}, "mean_isomer_shift_mm_per_s": 1.94}, "ground_state": {"method": "r²SCAN", "program": "dft", "energy_above_hull_meV_per_atom": 101, "magnetic_order": "none"}, "notes_on_the_results": {"notes": ["By Löwdin's projections, Sn1's valence shell holds 1.39 s and 2.79 p electrons, of which the p orbital along the axis of Vzz holds 1.16 electrons, and the two across it 0.81 each on average; Sn2's valence shell holds 1.39 s and 2.79 p electrons, of which the p orbital along the axis of Vzz holds 1.16 electrons, and the two across it 0.82 each on average. These counts move charge from anions to cations, so they compare only between sites with like neighbours, and to about 0.03 electron. In our tests such counts followed large changes of a gradient, but not always those of about 10%. In a few test crystals an s electron was worth about +3.6 mm/s of shift, and a p electron −0.4."]}, "run_times": {"this_property": ["r²SCAN single point with electric field gradients, 2 runs (24 atoms): 41 s (300 k-points) and 68 s (576 k-points) on 16 vCPUs (Intel Xeon).", "r²SCAN single point (24 atoms, 300 k-points): 82 s on 16 vCPUs (Intel Xeon).", "Together these used 51 vCPU-minutes."]}}